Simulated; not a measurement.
{"formula": "CsRbNaAs", "space_group": "P-3m1", "property": "spin–orbit splittings at the band edges", "method": {"name": "r²SCAN with spin–orbit coupling", "program": "dft", "known_error": "In our tests on 11 semiconductors with no atom heavier than tellurium, r²SCAN's split-off energies were typically 5% under the measured ones (in Carrier and Wei, arXiv:cond-mat/0403409), while its gaps are usually too narrow, and its spin splittings have had only one test against measurement (Sakano et al., arXiv:1205.3005)."}, "notes": ["The bands, and so the gap, were made self-consistent with spin–orbit coupling, with no atom moved.", "The crystal has an inversion, which with time reversal keeps every level twofold, so no band's spins are split."], "caution": "The crystal's structure or ground state is in some doubt; see the notes after the results.", "structure": {"cell": {"a": 5.411, "c": 11.697}, "sites": [["Cs", "2d", "1/3", "2/3", 0.0947], ["Rb", "2d", "1/3", "2/3", 0.4177], ["Na", "2c", 0, 0, 0.2663], ["As", "2d", "1/3", "2/3", 0.7367]], "relaxed_in": "r²SCAN+rVV10", "starting_structure": "a calculated one from the Open Quantum Materials Database"}, "values": {"r²SCAN_gap_without_the_coupling_eV": 0.69, "r²SCAN_gap_with_the_coupling_eV": 0.62, "valence_top_at": "Γ", "conduction_bottom_at": "Γ", "valence_spin_splitting_meV": 0, "valence_spin_splitting_coefficient_α_eV_Å": 0, "conduction_spin_splitting_meV": 0, "conduction_spin_splitting_coefficient_α_eV_Å": 0}, "ground_state": {"method": "r²SCAN+rVV10", "program": "dft", "energy_above_hull_meV_per_atom": 0, "magnetic_order": "none"}, "notes_on_the_results": {"notes": ["Without the coupling, neither edge is a threefold level that lies clear of the other bands, so no split-off energy is given.", "The remaining notes are on the crystal's structure and ground state.", "The crystal's strongest bonds, judged by their lengths, formed layers before its relaxation, and now form a three-dimensional network.", "At its size, the gap in r²SCAN+rVV10 is typically 20 to 40% too narrow, by our tests, and can be under half the real one."]}, "run_times": {"this_property": ["r²SCAN single point, 2 runs (8 atoms): 15 s (36 k-points) and 15 s (196 k-points) on 4 vCPUs (Intel Xeon).", "r²SCAN single point with band energies, 2 runs (8 atoms, 108 k-points): 16 s (bands at 7 k-points) and 34 s (bands at 68 k-points) on 4 vCPUs (Intel Xeon).", "r²SCAN+SOC single point with band energies (8 atoms, 75 k-points, with a search for the band edges over many further k-points): 5 s on 16 vCPUs (AMD EPYC).", "Together these used 6.7 vCPU-minutes."]}}